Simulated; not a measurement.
{"series": "The ions of HfClₙBr, in the gas", "what_changes": "the number of Cl ligands, n", "about": "These values are gathered from the members' own records, and the series may have further members that aren't given here. A pair of members is compared in the methods that have both. The methods disagree on it if two put it in opposite orders, each by more than any stated margin, and it's otherwise too close to tell if one is within that margin. Signs are counted likewise. A percentage is null where the mean size is within the margin. Agreement between methods doesn't show that they're right.", "quantities": [{"quantity": "the vertical ionisation energy, in eV", "methods_and_checks": ["Single points in PySCF, in a triple-zeta basis with diffuse functions (quadruple zeta for CCSD(T)), on ωB97X-D3(BJ) structures, with a shared spin–orbit shift and, unless the value is vertical, zero-point energy. A member may never have been made. The check that follows covers only the members that are marked as within it. On 24 measured vertical ionisation energies of transition metals' compounds (d⁰ and d¹⁰ halides and oxides, metallocenes and two carbonyls), ωB97M-V is off by a mean of 0.22 eV (2.3%), which passes the limit of 5% that was set beforehand, as do its trends."], "members": [{"member": "HfBr", "note": "The spin–orbit shift, which is only rough for a transition metal's ions, is 0.11 eV for this value. In ωB97M-V, HfBr⁺ at the neutral's structure is a mixture of spins (⟨S²⟩ is 0.47, against 0.00 for a pure singlet), and no energy is corrected for that. Its own record has more doubts.", "ωB97M-V": 7.06, "PBE0-D3(BJ)": 6.96, "r²SCAN-D4": 6.86, "B2GP-PLYP-D3(BJ)": 6.99, "CCSD(T)": 7.11}, {"member": "HfClBr", "note": "In ωB97M-V, HfClBr is a mixture of spins (⟨S²⟩ is 0.17, against 0.00 for a pure singlet), and no energy is corrected for that.", "ωB97M-V": 8.24, "PBE0-D3(BJ)": 8.04, "r²SCAN-D4": 8.12, "B2GP-PLYP-D3(BJ)": 7.97, "CCSD(T)": 8.08}, {"member": "HfCl2Br", "ωB97M-V": 7.97, "PBE0-D3(BJ)": 7.97, "r²SCAN-D4": 8.01, "B2GP-PLYP-D3(BJ)": 7.91, "CCSD(T)": 7.93}, {"member": "HfCl3Br", "ωB97M-V": 11.28, "PBE0-D3(BJ)": 11.0, "r²SCAN-D4": 10.76, "B2GP-PLYP-D3(BJ)": 11.28, "CCSD(T)": 11.37}], "agreement": {"margin": 0.05, "all methods": {"on_each_member's_sign": {"agree": 4, "disagree": 0}, "on_each_pair's_order": {"agree": 6, "disagree": 0}}, "PBE0-D3(BJ) against ωB97M-V": {"on_each_member's_sign": {"agree": 4, "disagree": 0}, "on_each_pair's_order": {"agree": 6, "disagree": 0}, "mean_difference": -0.145, "mean_absolute_difference_as_percent_of_the_mean_size": 1.7, "mean_absolute_difference_in_changes_between_members_as_percent_of_their_mean_size": 7.3}, "r²SCAN-D4 against ωB97M-V": {"on_each_member's_sign": {"agree": 4, "disagree": 0}, "on_each_pair's_order": {"agree": 6, "disagree": 0}, "mean_difference": -0.2, "mean_absolute_difference_as_percent_of_the_mean_size": 2.5, "mean_absolute_difference_in_changes_between_members_as_percent_of_their_mean_size": 13.6}, "B2GP-PLYP-D3(BJ) against ωB97M-V": {"on_each_member's_sign": {"agree": 4, "disagree": 0}, "on_each_pair's_order": {"agree": 6, "disagree": 0}, "mean_difference": -0.1, "mean_absolute_difference_as_percent_of_the_mean_size": 1.2, "mean_absolute_difference_in_changes_between_members_as_percent_of_their_mean_size": 6.3}, "CCSD(T) against ωB97M-V": {"on_each_member's_sign": {"agree": 4, "disagree": 0}, "on_each_pair's_order": {"agree": 6, "disagree": 0}, "mean_difference": -0.015, "mean_absolute_difference_as_percent_of_the_mean_size": 1.0, "mean_absolute_difference_in_changes_between_members_as_percent_of_their_mean_size": 6.5}}}, {"quantity": "the adiabatic ionisation energy, in eV", "methods_and_checks": ["Single points in PySCF, in a triple-zeta basis with diffuse functions (quadruple zeta for CCSD(T)), on ωB97X-D3(BJ) structures, with a shared spin–orbit shift and, unless the value is vertical, zero-point energy. A member may never have been made. Each ion has the lowest form that any start reached. Other isomers weren't searched for, and may lie lower. The check that follows covers only the members that are marked as within it. On 23 measured adiabatic ionisation energies of transition metals' compounds (small oxides, carbonyls, Cp compounds and three monofluorides), ωB97M-V is off by a mean of 0.22 eV (2.9%), which passes the limit of 5% that was set beforehand, as do its trends."], "members": [{"member": "HfBr", "note": "The spin–orbit shift, which is only rough for a transition metal's ions, is 0.12 eV for this value. In the reference determinant of B2GP-PLYP-D3(BJ), HfBr is a mixture of spins (⟨S²⟩ is 0.94, against 0.75 for a pure doublet), which makes B2GP-PLYP-D3(BJ) less sure. Its own record has more doubts.", "ωB97M-V": 6.93, "PBE0-D3(BJ)": 6.84, "r²SCAN-D4": 6.75, "B2GP-PLYP-D3(BJ)": 6.88, "CCSD(T)": 7.01}, {"member": "HfClBr", "note": "In ωB97M-V, HfClBr is a mixture of spins (⟨S²⟩ is 0.17, against 0.00 for a pure singlet), and no energy is corrected for that.", "ωB97M-V": 7.62, "PBE0-D3(BJ)": 7.34, "r²SCAN-D4": 7.29, "B2GP-PLYP-D3(BJ)": 7.39, "CCSD(T)": 7.56}, {"member": "HfCl2Br", "ωB97M-V": 7.72, "PBE0-D3(BJ)": 7.68, "r²SCAN-D4": 7.71, "B2GP-PLYP-D3(BJ)": 7.67, "CCSD(T)": 7.73}, {"member": "HfCl3Br", "ωB97M-V": 10.88, "PBE0-D3(BJ)": 10.74, "r²SCAN-D4": 10.74, "B2GP-PLYP-D3(BJ)": 10.9, "CCSD(T)": 10.99}], "agreement": {"margin": 0.05, "all methods": {"on_each_member's_sign": {"agree": 4, "disagree": 0}, "on_each_pair's_order": {"agree": 6, "disagree": 0}}, "PBE0-D3(BJ) against ωB97M-V": {"on_each_member's_sign": {"agree": 4, "disagree": 0}, "on_each_pair's_order": {"agree": 6, "disagree": 0}, "mean_difference": -0.138, "mean_absolute_difference_as_percent_of_the_mean_size": 1.7, "mean_absolute_difference_in_changes_between_members_as_percent_of_their_mean_size": 6.4}, "r²SCAN-D4 against ωB97M-V": {"on_each_member's_sign": {"agree": 4, "disagree": 0}, "on_each_pair's_order": {"agree": 6, "disagree": 0}, "mean_difference": -0.165, "mean_absolute_difference_as_percent_of_the_mean_size": 2.0, "mean_absolute_difference_in_changes_between_members_as_percent_of_their_mean_size": 8.4}, "B2GP-PLYP-D3(BJ) against ωB97M-V": {"on_each_member's_sign": {"agree": 4, "disagree": 0}, "on_each_pair's_order": {"agree": 6, "disagree": 0}, "mean_difference": -0.0775, "mean_absolute_difference_as_percent_of_the_mean_size": 1.1, "mean_absolute_difference_in_changes_between_members_as_percent_of_their_mean_size": 6.3}, "CCSD(T) against ωB97M-V": {"on_each_member's_sign": {"agree": 4, "disagree": 0}, "on_each_pair's_order": {"agree": 6, "disagree": 0}, "mean_difference": 0.035, "mean_absolute_difference_as_percent_of_the_mean_size": 0.8, "mean_absolute_difference_in_changes_between_members_as_percent_of_their_mean_size": 4.9}}}, {"quantity": "the adiabatic electron affinity, in eV", "methods_and_checks": ["Single points in PySCF, in a triple-zeta basis with diffuse functions (quadruple zeta for CCSD(T)), on ωB97X-D3(BJ) structures, with a shared spin–orbit shift and, unless the value is vertical, zero-point energy. A member may never have been made. Each ion has the lowest form that any start reached. Other isomers weren't searched for, and may lie lower. The check that follows covers only the members that are marked as within it. On 36 measured adiabatic electron affinities of transition metals' compounds (mostly oxides and carbonyls, with only two halides), ωB97M-V is off by a mean of 0.20 eV (9.8%), which passes the limit of 12% that was set beforehand, as do its trends."], "members": [{"member": "HfBr", "note": "In the reference determinant of B2GP-PLYP-D3(BJ), HfBr is a mixture of spins (⟨S²⟩ is 0.94, against 0.75 for a pure doublet), which makes B2GP-PLYP-D3(BJ) less sure.", "ωB97M-V": 0.55, "PBE0-D3(BJ)": 0.71, "r²SCAN-D4": 0.79, "B2GP-PLYP-D3(BJ)": 0.58, "CCSD(T)": 0.59}, {"member": "HfClBr", "note": "In ωB97M-V, HfClBr is a mixture of spins (⟨S²⟩ is 0.17, against 0.00 for a pure singlet), and no energy is corrected for that.", "ωB97M-V": 1.3, "PBE0-D3(BJ)": 1.32, "r²SCAN-D4": 1.27, "B2GP-PLYP-D3(BJ)": 1.39, "CCSD(T)": 1.4}, {"member": "HfCl2Br", "ωB97M-V": 1.35, "PBE0-D3(BJ)": 1.21, "r²SCAN-D4": 1.12, "B2GP-PLYP-D3(BJ)": 1.34, "CCSD(T)": 1.46}, {"member": "HfCl3Br", "ωB97M-V": 1.23, "PBE0-D3(BJ)": 1.17, "r²SCAN-D4": 1.16, "B2GP-PLYP-D3(BJ)": 1.11, "CCSD(T)": 1.18}], "agreement": {"margin": 0.05, "all methods": {"on_each_member's_sign": {"agree": 4, "disagree": 0}, "on_each_pair's_order": {"agree": 4, "disagree": 1, "too_close_to_tell": 1}}, "PBE0-D3(BJ) against ωB97M-V": {"on_each_member's_sign": {"agree": 4, "disagree": 0}, "on_each_pair's_order": {"agree": 4, "disagree": 0, "too_close_to_tell": 2}, "mean_difference": -0.005, "mean_absolute_difference_as_percent_of_the_mean_size": 8.6, "mean_absolute_difference_in_changes_between_members_as_percent_of_their_mean_size": 39.7}, "r²SCAN-D4 against ωB97M-V": {"on_each_member's_sign": {"agree": 4, "disagree": 0}, "on_each_pair's_order": {"agree": 4, "disagree": 0, "too_close_to_tell": 2}, "mean_difference": -0.0225, "mean_absolute_difference_as_percent_of_the_mean_size": 12.9, "mean_absolute_difference_in_changes_between_members_as_percent_of_their_mean_size": 58.7}, "B2GP-PLYP-D3(BJ) against ωB97M-V": {"on_each_member's_sign": {"agree": 4, "disagree": 0}, "on_each_pair's_order": {"agree": 5, "disagree": 0, "too_close_to_tell": 1}, "mean_difference": -0.0025, "mean_absolute_difference_as_percent_of_the_mean_size": 5.6, "mean_absolute_difference_in_changes_between_members_as_percent_of_their_mean_size": 27.1}, "CCSD(T) against ωB97M-V": {"on_each_member's_sign": {"agree": 4, "disagree": 0}, "on_each_pair's_order": {"agree": 5, "disagree": 0, "too_close_to_tell": 1}, "mean_difference": 0.05, "mean_absolute_difference_as_percent_of_the_mean_size": 6.8, "mean_absolute_difference_in_changes_between_members_as_percent_of_their_mean_size": 21.9}}}, {"quantity": "the peak of the total cross section for ionisation by electrons, in Å²", "methods_and_checks": ["The binary-encounter-Bethe (BEB) model, on PySCF's Hartree–Fock orbitals with its threshold moved to DFT's ionisation energy, or on G₀W₀'s levels from ωB97X-D3(BJ). Both have core potentials beyond Ne. On 1 measured peak cross section of a transition metal's compound, BEB on Hartree–Fock's levels is off by 0.30 Å² (2.0%), but that is too few to judge."], "members": [{"member": "HfBr", "note": "In the reference determinant of B2GP-PLYP-D3(BJ), HfBr is a mixture of spins (⟨S²⟩ is 0.94, against 0.75 for a pure doublet), which makes B2GP-PLYP-D3(BJ) less sure.", "BEB on Hartree–Fock's levels": 10.4, "BEB on G₀W₀'s levels": 11.1}, {"member": "HfClBr", "note": "In ωB97M-V, HfClBr is a mixture of spins (⟨S²⟩ is 0.17, against 0.00 for a pure singlet), and no energy is corrected for that.", "BEB on Hartree–Fock's levels": 11.9, "BEB on G₀W₀'s levels": 13.0}, {"member": "HfCl2Br", "BEB on Hartree–Fock's levels": 13.8, "BEB on G₀W₀'s levels": 15.4}, {"member": "HfCl3Br", "BEB on Hartree–Fock's levels": 16.0, "BEB on G₀W₀'s levels": 17.9}], "agreement": {"BEB on G₀W₀'s levels against BEB on Hartree–Fock's levels": {"on_each_member's_sign": {"agree": 4, "disagree": 0}, "on_each_pair's_order": {"agree": 6, "disagree": 0}, "mean_difference": 1.32, "mean_absolute_difference_as_percent_of_the_mean_size": 10.2, "mean_absolute_difference_in_changes_between_members_as_percent_of_their_mean_size": 21.9}}}, {"quantity": "the mean static electronic polarisability, in Å³", "methods_and_checks": ["ωB97M-V without its VV10 term, in PySCF, with all electrons in x2c-TZVPPall and diffuse functions. The polarisability is the electronic part alone, from the dipole in small static fields. The check that follows covers only the members that are marked as within it. On 16 measured polarisabilities (of hydrides, halides, three metallocenes and OsO4), ωB97M-V is off by a mean of 0.31 Å³ (3.6%), which passes the limit of 6% that was set beforehand, as do its trends."], "members": [{"member": "HfBr", "note": "In the reference determinant of B2GP-PLYP-D3(BJ), HfBr is a mixture of spins (⟨S²⟩ is 0.94, against 0.75 for a pure doublet), which makes B2GP-PLYP-D3(BJ) less sure.", "ωB97M-V": 15.1}, {"member": "HfClBr", "note": "In ωB97M-V, HfClBr is a mixture of spins (⟨S²⟩ is 0.17, against 0.00 for a pure singlet), and no energy is corrected for that.", "ωB97M-V": 13.5}, {"member": "HfCl2Br", "ωB97M-V": 13.7}, {"member": "HfCl3Br", "ωB97M-V": 15.0}]}]}